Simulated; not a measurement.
{"material": "amorphous Si₃₈Hf₃₄Al₂₈ oxide", "family": "amorphous high-κ oxides", "design": {"base": "Al", "second": "Si", "second_percent": 38, "third": "Hf", "third_percent": 34, "fourth": null, "fourth_percent": 0, "nitrogen": 0}, "nominal_atomic_percent": {"Al": 9.79, "Hf": 11.89, "O": 65.03, "Si": 13.29}, "method": "One cell of this glass, which learned potentials quenched from the melt and DFT then relaxed. One cell's values scatter about the glass's. Springs kept the hot anions from pairing. So fast a quench leaves more disorder than a real glass has, and the composition may really crystallise or unmix. VASP then calculated the cells in r²SCAN+rVV10 at one k-point, without spin. A cell counts as relaxed if no force is over 0.15 eV/Å. A learned potential proposes how the ions follow a strain or a field, and directions in which it slides are pinned. That can leave one cell's modulus a fifth too high. The moduli are Voigt's averages, an upper bound. Neighbours are counted within 1.32 times the cation's usual distance to its three nearest anions, and their means are over the cations. The mean bond length averages each kind of bond's median. The formation energy is from the elements' crystals and molecules, whose runs had their own cutoff and k-meshes, with no correction. The electrons' responses are plain r²SCAN's. The spectrum is of independent electrons on a finer mesh, with the empty bands raised by HSE06's shift. Tauc's line is fitted where α is 30,000 to 200,000 per cm, and no gap is given where it ends well below the cells' lowest transitions. The index is at 633 nm, from ε∞ in a finite field, with that spectrum's dispersion.", "check_against_measurements": {"summary": "Against measurements on dense films and bulk glasses of oxides and oxynitrides, this method's mean error, and its root-mean-square error in a change, were: density 1% low and 5% (45 cases); Young's modulus 18% low and 21% (29 cases); index 1% high and 3% (34 cases); dielectric constant κ 3% low and 37% (76 cases); Tauc gap 13% low and 23% (31 cases, and 1 with no value). Over amorphous materials of all sorts, they were 1% high and 2% for 50 bond lengths, and 1% high and 13% for 53 coordination numbers. No formation energy or thermal conductivity was compared.", "properties": {"density": {"bar": "met", "least_change_taken_as_resolved": "12%"}, "Young's modulus": {"bar": "missed, with an error in a change of 21% (23% among films), against a bar of 11% and 64% for predicting no change", "least_change_taken_as_resolved": "26%"}, "refractive index": {"bar": "missed, with an error in a change of 4.1% among films, against a bar of 3.5% and 19% for predicting no change", "least_change_taken_as_resolved": "7%"}, "dielectric constant κ": {"bar": "missed, with an error in a change of 37% (45% among films), against a bar of 15% and 90% for predicting no change", "least_change_taken_as_resolved": "57%"}, "Tauc gap": {"bar": "missed, with an error in a change of 23%, against a bar of 9% and 39% for predicting no change", "least_change_taken_as_resolved": "26%"}, "mean bond length": {"bar": "missed, with an error in a change of 2.7% among films, against a bar of 2% and 22% for predicting no change", "least_change_taken_as_resolved": "4%"}, "mean coordination number": {"bar": "missed, with an error in a change of 13% (15% among films), against a bar of 10% and 69% for predicting no change", "least_change_taken_as_resolved": "17%"}}}, "atoms_in_the_cell": {"Al": 10, "Hf": 12, "O": 65, "Si": 13}, "density_g_per_cm3": 4.96, "youngs_modulus_gpa": 112.121, "mean_coordination": 4.857, "mean_bond_length_angstrom": 1.881, "formation_energy_ev_per_atom": -3.252, "bulk_modulus_gpa": 89.914, "shear_modulus_gpa": 43.385, "failures": [], "structure_from_the_learned_potential": {"cubic_cell_side_angstrom": 10.872, "positions_angstrom": {"Al": [[6.959, 7.339, 0.324], [3.95, 7.724, 0.249], [7.119, 2.97, 9.088], [0.172, 4.099, 7.573], [8.748, 5.606, 3.594], [1.606, 0.932, 0.065], [8.37, 4.323, 6.412], [8.111, 0.358, 5.484], [0.05, 3.077, 10.081], [0.317, 0.769, 5.665]], "Hf": [[5.833, 2.069, 6.479], [1.872, 6.01, 9.781], [6.769, 9.439, 8.033], [10.458, 8.455, 4.286], [7.137, 1.322, 0.611], [9.858, 8.258, 9.327], [9.682, 0.788, 8.568], [2.945, 7.628, 4.313], [0.667, 6.98, 1.672], [6.769, 8.666, 4.033], [5.623, 5.915, 5.309], [6.867, 3.377, 3.641]], "O": [[0.087, 9.832, 8.463], [1.287, 7.272, 5.566], [3.81, 4.312, 1.303], [0.355, 9.769, 5.745], [7.192, 8.426, 2.005], [6.292, 7.658, 9.453], [5.384, 2.598, 8.683], [1.337, 8.213, 3.18], [5.246, 6.642, 0.989], [3.403, 0.929, 3.443], [8.519, 4.183, 4.655], [10.234, 6.405, 3.176], [8.129, 4.491, 2.268], [0.594, 7.21, 8.394], [3.285, 6.502, 2.647], [2.249, 7.478, 0.407], [5.069, 6.889, 7.102], [8.51, 9.926, 8.792], [9.794, 5.033, 6.958], [7.369, 6.637, 4.097], [5.418, 0.782, 0.023], [3.218, 9.541, 4.776], [0.789, 1.281, 4.15], [2.001, 3.012, 2.658], [2.288, 8.822, 7.379], [6.56, 2.097, 2.271], [1.453, 3.933, 6.371], [4.42, 0.938, 5.79], [1.687, 2.761, 0.115], [7.945, 5.928, 0.151], [8.026, 1.509, 9.533], [5.496, 4.987, 3.2], [8.444, 8.485, 10.87], [3.959, 3.868, 7.153], [5.807, 3.811, 5.376], [10.351, 2.669, 8.333], [7.354, 5.794, 6.522], [7.551, 3.149, 7.412], [1.484, 0.534, 1.723], [0.006, 1.128, 10.179], [5.613, 10.265, 4.016], [9.461, 7.359, 5.569], [7.121, 3.457, 10.811], [7.206, 1.763, 4.915], [1.359, 5.136, 0.973], [9.901, 8.806, 2.266], [3.211, 4.403, 9.607], [9.571, 0.9, 6.361], [8.333, 10.787, 1.306], [5.028, 7.612, 4.377], [0.619, 4.583, 9.225], [4.556, 9.29, 0.352], [3.475, 5.606, 5.229], [9.654, 3.724, 0.233], [8.626, 7.402, 8.115], [5.627, 5.095, 8.93], [8.525, 9.811, 4.453], [5.115, 10.155, 8.785], [1.395, 0.688, 7.072], [2.472, 6.015, 7.54], [7.136, 8.378, 6.261], [6.938, 0.22, 6.857], [3.831, 7.011, 9.478], [10.698, 7.139, 10.781], [2.915, 0.213, 10.071]], "Si": [[1.605, 7.348, 7.14], [8.566, 9.219, 1.457], [1.907, 1.398, 3.002], [4.156, 10.833, 4.506], [2.792, 4.774, 6.448], [4.445, 3.959, 8.726], [5.219, 6.671, 8.676], [8.279, 4.448, 0.62], [2.254, 3.795, 1.276], [8.246, 7.163, 6.578], [4.493, 5.573, 2.078], [1.174, 9.982, 7.233], [4.43, 10.556, 10.222]]}}, "structure_relaxed_by_dft": {"cubic_cell_side_angstrom": 10.852, "positions_angstrom": {"Al": [[6.948, 7.316, 0.321], [3.941, 7.721, 0.258], [7.088, 2.959, 9.086], [0.16, 4.104, 7.558], [8.756, 5.582, 3.596], [1.597, 0.929, 0.049], [8.351, 4.313, 6.416], [8.101, 0.351, 5.47], [0.044, 3.06, 10.046], [0.333, 0.78, 5.657]], "Hf": [[5.823, 2.064, 6.483], [1.835, 6.021, 9.776], [6.757, 9.395, 8.008], [10.445, 8.451, 4.286], [7.128, 1.313, 0.613], [9.833, 8.246, 9.287], [9.647, 0.784, 8.539], [2.946, 7.614, 4.291], [0.655, 7.007, 1.672], [6.761, 8.642, 4.026], [5.613, 5.9, 5.3], [6.869, 3.37, 3.642]], "O": [[0.087, 9.824, 8.441], [1.292, 7.261, 5.545], [3.81, 4.295, 1.288], [0.378, 9.763, 5.739], [7.189, 8.394, 1.996], [6.266, 7.646, 9.454], [5.361, 2.583, 8.674], [1.346, 8.229, 3.173], [5.24, 6.631, 0.986], [3.403, 0.931, 3.433], [8.519, 4.17, 4.666], [10.237, 6.396, 3.2], [8.135, 4.472, 2.274], [0.558, 7.2, 8.345], [3.278, 6.481, 2.636], [2.243, 7.483, 0.424], [5.059, 6.893, 7.095], [8.488, 9.907, 8.784], [9.759, 5.054, 6.971], [7.384, 6.618, 4.098], [5.396, 0.806, 0.018], [3.224, 9.52, 4.784], [0.785, 1.28, 4.132], [1.994, 3.007, 2.636], [2.297, 8.803, 7.384], [6.567, 2.079, 2.28], [1.432, 3.934, 6.35], [4.408, 0.937, 5.789], [1.678, 2.754, 0.099], [7.94, 5.911, 0.157], [7.999, 1.502, 9.522], [5.493, 4.972, 3.192], [8.437, 8.451, 10.838], [3.947, 3.865, 7.142], [5.802, 3.805, 5.374], [10.322, 2.665, 8.297], [7.329, 5.774, 6.51], [7.535, 3.144, 7.416], [1.488, 0.521, 1.707], [10.85, 1.122, 10.146], [5.617, 10.25, 4.016], [9.465, 7.375, 5.596], [7.094, 3.451, 10.805], [7.201, 1.764, 4.919], [1.35, 5.138, 0.968], [9.906, 8.752, 2.232], [3.183, 4.401, 9.599], [9.561, 0.892, 6.353], [8.329, 10.754, 1.297], [5.029, 7.589, 4.346], [0.608, 4.575, 9.207], [4.546, 9.288, 0.367], [3.469, 5.6, 5.219], [9.631, 3.691, 0.23], [8.543, 7.408, 8.11], [5.601, 5.083, 8.919], [8.539, 9.788, 4.436], [5.118, 10.13, 8.774], [1.418, 0.705, 7.061], [2.459, 6.005, 7.531], [7.11, 8.356, 6.215], [6.935, 0.209, 6.845], [3.804, 7.002, 9.472], [10.706, 7.123, 10.727], [2.9, 0.206, 10.027]], "Si": [[1.599, 7.339, 7.12], [8.56, 9.184, 1.442], [1.907, 1.394, 2.984], [4.155, 10.816, 4.501], [2.779, 4.768, 6.435], [4.417, 3.944, 8.724], [5.195, 6.662, 8.67], [8.267, 4.43, 0.626], [2.246, 3.795, 1.254], [8.223, 7.143, 6.56], [4.492, 5.555, 2.067], [1.196, 9.978, 7.229], [4.419, 10.544, 10.2]]}}, "run_times": ["melt and quench on the learned potential PET-MAD-S 1.6 (with VASP's single points, to correct its pressure), 6 runs (100 to 103 atoms): 6,650 to 7,931 s each on 4 vCPUs (AMD EPYC).", "r²SCAN+rVV10 relaxation in VASP, 6 runs (100 to 103 atoms): 306 to 865 s each on 16 vCPUs (AMD EPYC, Intel Xeon).", "r²SCAN response to a field in VASP, 4 runs (100 to 103 atoms): 1,461 to 4,076 s each on 16 vCPUs (AMD EPYC, Intel Xeon).", "r²SCAN+rVV10 force constants in VASP, 4 runs (100 to 103 atoms): 805 to 1,454 s each on 16 vCPUs (AMD EPYC).", "r²SCAN+rVV10 elastic constants in VASP, 6 runs (100 to 103 atoms): 812 to 1,258 s each on 16 vCPUs (AMD EPYC, Intel Xeon).", "HSE06 levels in VASP, 4 runs (100 to 103 atoms): 187 to 260 s each on 16 vCPUs (AMD EPYC, Intel Xeon).", "r²SCAN optical spectrum in VASP, 4 runs (100 to 103 atoms): 646 to 825 s each on 16 vCPUs (AMD EPYC, Intel Xeon)."]}